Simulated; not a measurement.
{"formula": "Ba2Ag3AuGa4", "space_group": "P-4m2", "property": "electric field gradients and quadrupole couplings", "method": {"name": "r²SCAN", "program": "dft", "known_error": "These runs use's own PAW data, which differ from the ground state's."}, "notes": ["The gradients are for atoms at rest. Vzz is the tensor's principal value of largest size. A coupling is the size of eQVzz/h, for the isotope's tabulated quadrupole moment Q (Stone, IAEA, INDC(NDS)-0833, 2021). A site's number counts its element's sites in the structure's order.", "Spin–orbit coupling is left out, which can move the gradients at and beside Au. In our tests it moved some heavy elements' by next to nothing, and Bi's in Bi₂Se₃ by over half."], "structure": {"cell": {"a": 4.659, "c": 10.762}, "sites": [["Ba", "2g", 0, 0.5, 0.2516], ["Ag", "1a", 0, 0, 0], ["Ag", "2g", 0, 0.5, 0.6282], ["Au", "1b", 0.5, 0.5, 0], ["Ga", "1c", 0.5, 0.5, 0.5], ["Ga", "1d", 0, 0, 0.5], ["Ga", "2g", 0, 0.5, 0.8829]], "relaxed_in": "r²SCAN", "starting_structure": "a calculated one from the Alexandria database"}, "values": {"sites": {"Ba": {"Vzz_1e21_V_per_m2": 0.6, "asymmetry": 0.1, "isotope": "137Ba", "quadrupole_coupling_size_MHz": 3.42, "highest_NQR_line_MHz": 1.71}, "Ag1": {"Vzz_1e21_V_per_m2": 5.42, "asymmetry": 0.0}, "Ag2": {"Vzz_1e21_V_per_m2": -0.52, "asymmetry": 0.68}, "Au": {"Vzz_1e21_V_per_m2": 13.9, "asymmetry": 0.0, "Vzz_axis": "along c", "isotope": "197Au", "quadrupole_coupling_size_MHz": 184, "highest_NQR_line_MHz": 92.0}, "Ga1": {"Vzz_1e21_V_per_m2": -4.38, "asymmetry": 0.0, "isotope": "69Ga", "quadrupole_coupling_size_MHz": 18.1, "highest_NQR_line_MHz": 9.05}, "Ga2": {"Vzz_1e21_V_per_m2": -4.52, "asymmetry": 0.0, "isotope": "69Ga", "quadrupole_coupling_size_MHz": 18.7, "highest_NQR_line_MHz": 9.35}, "Ga3": {"Vzz_1e21_V_per_m2": 0.55, "asymmetry": 0.6, "isotope": "69Ga", "quadrupole_coupling_size_MHz": 2.29, "highest_NQR_line_MHz": 1.21}}}, "ground_state": {"method": "r²SCAN", "program": "dft", "energy_above_hull_meV_per_atom": 67, "magnetic_order": "none"}, "notes_on_the_results": {"notes": ["By Löwdin's projections in the DFT code, Au's d orbitals hold 9.60 electrons, and dxy + dx²−y² − (dxz + dyz)/2 − dz² is −0.02, with z along the axis of Vzz. These counts move charge from anions to cations, so they compare only between sites with like neighbours, and to about 0.03 electron. A positive imbalance makes Vzz more positive, but uneven p orbitals, which aren't counted, often outweigh it.", "The gradient at Au is less sure than the known error says. Those of linear gold(I) were 11 to 38% too small, and those of square-planar gold(III) up to 1.9 mm/s off, most of all where the measured one is near zero.", "At Ba, Ag1, Ag2, Ga1, Ga2 and Ga3, a coarser mesh of k-points may change the gradient by up to a quarter, or by 0.04 × 10²¹ V/m² where it is small."]}, "run_times": {"this_property": ["r²SCAN single point with electric field gradients (10 atoms, 1,620 k-points): 3.3 min on 4 vCPUs (Intel Xeon).", "r²SCAN single point with electric field gradients on a coarser k-mesh as a check (10 atoms, 784 k-points): 40 s on 4 vCPUs (Intel Xeon).", "r²SCAN single point (10 atoms, 384 k-points): 36 s on 4 vCPUs (AMD EPYC).", "Together these used 18 vCPU-minutes."]}}